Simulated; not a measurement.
{"formula": "K3MnPu2Se6", "space_group": "C2/m", "property": "orbital make-up of the electronic states", "method": {"name": "r²SCAN+rVV10, with Löwdin's projections of the states", "program": "our DFT code", "known_error": "In our tests on 61 crystals, our DFT code and VASP agreed within 0.05 eV on a centre and 1 point on a share nine times in ten, but another choice of orbitals often changes a share by 10 to 60% of itself, and typically moves a centre by 0.1 eV, or by 0.3 for an early metal's d and 0.7 for a metal's p."}, "notes": ["Our DFT code projects the states on free atoms' orbitals, made orthogonal by Löwdin's method, and our own script averages over energy, so counts and shares are approximate.", "A shell's centre is the mean energy of the middle 80% of its filled states, over all its element's atoms, and its marks are the means around their 10% and 90% points. Its count includes its share of the bonds, so a formally empty shell has one too.", "Energies are from the Fermi level, and states are counted down to −12 eV, or −17 for K 3p, Pu 6d and Se 4p. A shell may have gaps between its marks, so its centre is a mean and needn't be a level. Weight in a distant band can pull a mark far out, and the centre too.", "In reality the 5f states of Pu are much changed by spin–orbit coupling and by correlation, which are left out, so their figures are only a rough guide.", "Densities of states are of both spins, and are converged to about 5%, except beside narrow peaks and in dips. Those at the Fermi level are averaged over about 0.1 eV, so beside a steep edge they take in its tail.", "The empty d shell of K isn't projected on, though those of Ca, Sr and Ba are. So the other atoms' figures take in part of that weight, and can read up to about a fifth higher than they would beside one of those three.", "The rest of the states lies in shells that aren't named, such as most elements' outer s, or in no orbital, as between the atoms. Most metals' empty p shells aren't projected on, so their neighbours' counts and shares take in part of that weight.", "The d shell of Pu is wide enough to take in part of the neighbours' states, so its weight in the filled states and at the Fermi level can be too high.", "These states are calculated without spin–orbit coupling, which would split Se 4p.", "The remaining notes are on the crystal's structure and ground state.", "A partly filled 5f shell has several states in r²SCAN, and a calculation can end in one that is up to 0.1 eV per atom above the lowest, with another gap and another ranking of the magnetic orders.", "r²SCAN puts the filled 5f levels of plutonium too high and the empty ones too low, which can close a gap, and then makes its magnetic order unreliable.", "Without a U, r²SCAN+rVV10 can turn an insulating sulfide or selenide with moments into a metal, as r²SCAN did GaV₄S₈ in our tests, though most such metals had no gap in HSE06 either.", "r²SCAN+rVV10 can give a metal moments that are too large, or that the real one lacks, and can choose the wrong order."], "caution": "The crystal's structure or ground state is in some doubt; see the notes after the results.", "values": {"filled_shells": {"K 3p": {"electrons_per_atom": 6.0, "centre_eV": -14.11, "lower_mark_eV": -14.3, "upper_mark_eV": -13.9}, "Mn 3d": {"electrons_per_atom": 5.3, "centre_eV": -3.32, "lower_mark_eV": -4.0, "upper_mark_eV": -1.6}, "Pu 6d": {"electrons_per_atom": 2.2, "centre_eV": null, "lower_mark_eV": null, "upper_mark_eV": -1.9}, "Pu 5f": {"electrons_per_atom": 5.2, "centre_eV": -1.4, "lower_mark_eV": -2.4, "upper_mark_eV": -0.4}, "Se 4p": {"electrons_per_atom": 4.8, "centre_eV": -2.48, "lower_mark_eV": -3.8, "upper_mark_eV": -1.3}}, "states_at_the_fermi_level_per_eV_per_atom": 0.29, "mean_states_per_eV_per_atom_in_ranges_from_the_fermi_level": {"−1.5 to 0 eV": 0.56, "−0.3 to 0 eV": 0.28, "0 to 0.3 eV": 0.5, "0 to 1.5 eV": 0.28}, "shares_at_the_fermi_level_percent": {"Pu 5f": 80, "Se 4p": 14, "Pu 6d": 3, "Mn 3d": 1, "the rest": 2}, "states_at_the_fermi_level_per_eV_per_atom_of_its_element": {"Mn 3d": 0.039, "Pu 6d": 0.048, "Pu 5f": 1.38, "Se 4p": 0.081}}, "structure": {"cell": {"a": 7.176, "b": 12.526, "c": 7.905, "beta": 108}, "sites": [["K", "2a", 0, 0, 0], ["K", "4g", 0, 0.3324, 0], ["Mn", "2d", 0, 0.5, 0.5], ["Pu", "4h", 0, 0.1664, 0.5], ["Se", "4i", 0.2414, 0, 0.7062], ["Se", "8j", 0.229, 0.3388, 0.702]], "relaxed_in": "r²SCAN+rVV10", "starting_structure": "a calculated one from the Alexandria database"}, "ground_state": {"method": "r²SCAN+rVV10", "program": "our DFT code", "energy_above_hull_meV_per_atom": 27, "magnetic_order": "ferromagnetic", "kind_of_order_is_decided_in_this_method": false}, "notes_on_the_results": {"notes": ["Part of Pu 6d lies far down, among the s bands, which pull its lower mark down to −12.6 eV, and can pull its centre too, which comes out at −4.61 eV, so neither is given as a value.", "Within 1.5 eV of the Fermi level the density of states, per eV and atom and averaged over about 0.1 eV, is highest (1.40) at the lower end of that range. Unaveraged, it is under 0.002, as in a gap or a very light band, from about +1.02 to +1.57 eV.", "The remaining notes are on the crystal's structure and ground state.", "The ground state's moments on plutonium are the spins alone, without the orbital moments that spin–orbit coupling brings. The real moments on plutonium, and their order, may be quite different, or they may vanish.", "The magnetic order is undecided, since the lowest states are too close to rank with confidence.", "Spin–orbit coupling takes the ground state's density of states at the Fermi level from 0.29 to 0.42 per eV per atom."]}, "run_times": {"this_property": ["Our DFT code, r²SCAN+rVV10 single point with density of states (12 atoms, 180 k-points, 1,089-point k-mesh for the density of states, spin-polarised): 2.2 min on 16 vCPUs (AMD EPYC)."]}}